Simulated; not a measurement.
{"formula": "AgGa4Al3", "space_group": "C2/m", "property": "optical response and colour of a metal", "method": {"name": "r²SCAN", "program": "dft", "known_error": "In our tests on 21 metals, its reflectance near 633 nm missed the measured one by 4 percentage points in the median, but by 19 to 28 in copper, TiN and AuAl₂, and in an earlier test by 38 in VN."}, "notes": ["The spectrum is that of independent particles, without local fields or spin–orbit coupling. The free electrons' damping isn't calculated, but taken as 0.1 eV. The transitions between bands are smeared by 0.1 eV, and their lifetimes, which would smooth peaks and dips, are left out.", "A reflectance is a flat surface's at normal incidence, and the colour is that of its mirror reflection in daylight. They and ε are means over polarisations. The film is free-standing and has that mean ε, and the sunlight is AM1.5G. The sphere is far smaller than the wavelength, and a value for a range is a mean over photon energy.", "The lowest plasmon is taken as the first energy at which ε₁ rises through zero with an ε₂ under 2, or under 5 if that zero is sharp. The strongest peak of energy loss can lie far higher. Over 8 eV ε₁ often grazes zero, so the plasmon can be many eV wide, and another zero could have counted. Its energy hasn't been tested against measurement."], "caution": "The crystal's structure or ground state is in some doubt; see the notes after the results.", "values": {"unscreened_plasma_energy_of_free_electrons_eV": 9.18, "least_unscreened_plasma_energy_over_polarisations_eV": 8.39, "polarisation_of_plasmon_and_onset": "in the direction in which the crystal conducts best", "lowest_plasmon_eV": 14.19, "interband_onset_eV": null, "reflectance_percent": {"450 nm": 87, "550 nm": 86, "633 nm": 86, "650 nm": 86}, "permittivity_at_633_nm": {"ε1": -44, "ε2": 27}, "interband_ε2": {"0.5 eV": 184, "0.75 eV": 120, "1 eV": 72, "1.25 eV": 50, "1.5 eV": 42, "2 eV": 25, "3 eV": 8.8, "5 eV": 1.8}, "plasmonic_quality_−ε1/ε2_at_633_nm": 1.6, "colour_CIELAB": {"L*": 94, "a*": 0, "b*": 0, "C*": 1}, "sunlight_absorbed_by_an_opaque_piece_percent": 13, "daylight_through_a_10_nm_film_percent": 10, "width_of_hyperbolic_range_eV": 0.0, "absorption_of_a_small_sphere_in_water_um2_per_um3": {"400 to 700 nm": 4.1, "700 to 1350 nm": 1.1}, "mean_interband_ε2_from_800_to_2500_nm": 87}, "structure": {"cell": {"a": 20.428, "b": 2.906, "c": 4.754, "beta": 103.28}, "sites": [["Ag", "2a", 0, 0, 0], ["Ga", "4i", 0.1216, 0, 0.7837], ["Ga", "4i", 0.2526, 0, 0.7544], ["Al", "2d", 0, 0.5, 0.5], ["Al", "4i", 0.381, 0, 0.714]], "relaxed_in": "r²SCAN", "starting_structure": "a calculated one from the Alexandria database"}, "ground_state": {"method": "r²SCAN", "program": "dft", "energy_above_hull_meV_per_atom": 106, "magnetic_order": "none"}, "notes_on_the_results": {"notes": ["The free electrons' plasma energy is 9.18 eV (9.8 at 28° from c, 9.3 along b and 8.4 at 15° from a). The plasmon is given for light polarised in the direction in which the crystal conducts best. With the transitions between bands, the lowest plasmon lies at 14.19 eV, where that polarisation's ε₁ rises through zero and ε₂, with the free electrons' part, is 0.27.", "For light polarised in the direction in which the crystal conducts best, the ε₂ of the transitions between bands is already over 1 at 0.3 eV, the lowest energy that is looked at, so no onset is given. A clear window, in which it stays under 1 just above the plasmon, is looked for only where the plasmon lies under 5 eV.", "At 633 nm, depending on the polarisation, the reflectance runs from 81 to 90%, a contrast of 9 points.", "The absorption of a small sphere of it in water has no strong, clear peak between 0.5 and 5 eV, but rises to 49 μm² per μm³ by 5 eV. The sphere's plasmon needs ε₁ near −3.5 and a small ε₂.", "The remaining notes are on the crystal's structure and ground state.", "The crystal's relaxation moved far from the starting structure."]}, "run_times": {"this_property": ["r²SCAN single point with independent-particle optics (8 atoms, 405 k-points, 85 bands, k·p interpolation between the k-points): 2.4 min on 4 vCPUs (AMD EPYC)."]}}